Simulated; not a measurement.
{"fragment": "Al(CH3CH(CH2)CH3)2(MeCp)", "formula": "AlC14H25", "abbreviations": {"CH3CH(CH2)CH3": "isobutyl, C4H9", "MeCp": "methylcyclopentadienyl, C6H7"}, "face": "D0₂₃-ZrAl₃(110)", "about": "Part of a network of reactions for the thermal atomic layer deposition of ZrAl3 on itself. The slab was cut from the crystal at rev-vdW-DF2's lattice (a = 4.007, c = 17.296 Å), and is 8.6 Å thick, with its lowest 57% of atoms held and Al outermost. In rev-vdW-DF2 it had the lowest surface energy of 26 endings of 5 low-index faces that aren't polar, each in its smallest cell, at chemical potentials midway between those of the film's equilibria with its two neighbouring solids. In rev-vdW-DF2's tests of this slab with Cl, CO and an adatom, a finer k-mesh than the energies' moved an energy of adsorption by up to 0.03 eV (1.9%), a wider cell (where the site was the same) by 0.01 eV (0.7%), and more held layers by 0.05 eV (3.6%), where the percentages are of those energies' mean size. The film is taken to be this form of the crystal, though it may grow in another, or be amorphous.", "method": "Plane-wave PAW DFT. rev-vdW-DF2 made the structures and vibrations, from starts that learned potentials proposed, and r²SCAN+rVV10, optB88-vdW and RPBE are single points on those structures. optB88-vdW is close kin to rev-vdW-DF2, so their agreement shows little, and RPBE has no dispersion, so it binds large fragments too weakly. A star marks what is adsorbed. Each fragment is alone in its cell on a clean face, where a film that grows is crowded and rough. Energies are electronic, with no zero-point energy unless they say so. The slab is Al110Zr30, with its lowest 80 atoms held, in a cell of 2.45 nm² by 30 Å, with a dipole correction. Its k-mesh is 2×2 shifted for structures and 2×2 shifted for energies, which are extrapolated from a Gaussian smearing of 0.2 eV. Each energy had a search for lower electronic states. rev-vdW-DF2's also tested for a magnet, and the other methods have spin only where it found one. Free molecules and solids were relaxed in rev-vdW-DF2 too, in cells and meshes of their own, and each method has one cutoff for them and the slab. Atoms count as bonded within 1.22 times the sum of their covalent radii plus 0.1 Å, and hollows of different stacking aren't told apart. Wavenumbers are with the slab held still, so by the reduced mass the stretch of a bond to one of its atoms is too low, by up to about half where that atom is much the lighter.", "search": "The learned potential PET-MAD relaxed 112 starts, which were made by docking it at random sites. It then tried 96 changes to the lowest. Another learned potential relaxed 144 more starts. DFT relaxed 4 of the proposed structures.", "known_errors": ["Against 9 binding energies of H, O and small molecules on Ru, Rh and Ir, derived from measurements, the mean absolute error was 0.33 eV (29% of the mean size) in rev-vdW-DF2, 0.49 (43%) in r²SCAN+rVV10, 0.33 (29%) in optB88-vdW and 0.29 (25%) in RPBE. In rev-vdW-DF2, all of them were too strong. RPBE's error is mostly that of NH₃ and two alkanes, which it binds too weakly or not at all. In rev-vdW-DF2, 7 differences between them of over 0.2 eV (0.61 on average) were 25% off, and 100% had the right sign. So rev-vdW-DF2 missed our pass mark (0.2 eV and 25%, with differences under 50% off and 85% right in sign). Trends between faces are barely tested. No measured case had a halogen, a precursor or a large ligand, or was on Mo or a compound.", "In all 26 whole reactions that were checked against tabulated enthalpies (of metal halides, carbonyls and RuO₄), all four methods put the way from the gaseous precursor to the film too far uphill, by a mean 1.6 to 1.9 eV a molecule (47% to 57% of the mean size). Their spread doesn't show this error, and how it's shared among the steps is unknown.", "A random 75 early fragments were searched again, about three times as hard and from another seed. In rev-vdW-DF2 that found a state over 0.1 eV lower (3% of a mean formation energy) in 6 of them, by at most 0.8 eV. The larger ones among them had had about 50 to 65 starts on PET-MAD, where later ones have 112."], "first_starts_that_became_something_else_on_PET-MAD": {"Al(CH3CH(CH2)CH3)(MeCp)* + CH3CH(CH2)CH3*": 3, "Al(CH3CH(CH2)CH3)* + cyclo[C(CH3)CHCH(CH2CH(CH3)2)CHCH]*": 1}, "adsorption_energy_eV": {"reaction": "Al(CH3CH(CH2)CH3)2(MeCp)(g) → Al(CH3CH(CH2)CH3)2(MeCp)*", "rev-vdW-DF2": -1.35, "r²SCAN+rVV10": -1.35, "optB88-vdW": -1.42, "RPBE": 0.52, "range": "1.94 eV, 167% of their mean size (0.07 eV without RPBE)", "signs": "differ, but only by RPBE's"}, "formation_energy_eV": {"reaction": "Al(solid) + 14 CH4(g) → Al(CH3CH(CH2)CH3)2(MeCp)* + 15.5 H2(g)", "rev-vdW-DF2": 10.07, "r²SCAN+rVV10": 11.49, "optB88-vdW": 9.78, "RPBE": 14.15, "range": "4.37 eV, 38% of their mean size (1.71 eV without RPBE)", "signs": "agree"}, "desorption": {"about": "Whole, by detailed balance with an ideal gas, assuming that every collision sticks with no barrier, on 15 sites a nm². It may react sooner. The adsorbate's atoms vibrate harmonically on a rigid slab, with imaginary modes and those under 50 cm⁻¹ raised to that, which understates the entropy of what is loosely bound.", "°C": [200, 300, 400], "rev-vdW-DF2_zero_point_change_on_adsorbing_eV": -0.02, "free_energy_of_adsorption_at_10_Pa_eV": {"rev-vdW-DF2": [0.18, 0.5, 0.81], "r²SCAN+rVV10": [0.17, 0.49, 0.8], "optB88-vdW": [0.11, 0.42, 0.74]}, "log10_rate_constant_per_s": {"rev-vdW-DF2": [5.7, 8.1, 9.7], "r²SCAN+rVV10": [5.6, 8.0, 9.6], "optB88-vdW": [4.9, 7.4, 9.2], "range": [0.8, 0.7, 0.5]}, "unbound_at_this_structure_or_too_weakly_bound_for_a_rate_in": ["RPBE"]}, "in_rev-vdW-DF2": {"bonded": "Al to 2 Al and 1 Zr", "bonds_to_the_slab_Å": {"Al1–Al(s)": [2.83, 2.9], "Al1–Zr(s)": [3.12]}, "own_bonds_Å": {"Al1–C2": 2.08, "C2–C5": 1.54, "C5–C7": 1.53, "C5–C11": 1.53, "Al1–C15": 2.05, "C15–C18": 1.55, "C18–C20": 1.53, "C18–C24": 1.53, "C28–C32": 1.5, "C32–C33": 1.44, "C33–C35": 1.4, "Al1–C37": 2.14, "C35–C37": 1.45, "C32–C39": 1.4, "C37–C39": 1.45}, "bader_charge_e": -0.71, "bader_charges_e": {"Al1": 1.65, "C2": -0.72, "C5": 0.09, "C7": 0.02, "C11": 0.01, "C15": -0.66, "C18": 0.09, "C20": 0.02, "C24": 0.02, "C28": 0.02, "C32": -0.09, "C33": -0.14, "C35": -0.13, "C37": -0.44, "C39": -0.16}, "work_function_eV": {"clean": 4.21, "with_it": 3.86}, "d_band_centre_of_the_bonded_atoms_when_clean_eV": 1.24, "largest_move_of_a_slab_atom_Å": 0.11, "wavenumbers_cm-1": "31 40 42 47 55 66 84 88 95 106 110 124 128 149 150 167 175 203 237 242 254 266 268 282 306 323 330 342 370 387 402 416 531 553 570 579 605 613 630 710 744 801 804 812 834 864 897 898 916 920 930 937 941 960 990 996 1004 1014 1018 1051 1057 1060 1137 1146 1157 1168 1212 1217 1222 1224 1279 1299 1301 1306 1312 1344 1345 1347 1351 1353 1357 1368 1373 1405 1417 1428 1429 1432 1435 1438 1446 1450 1451 1457 1492 2726 2763 2856 2883 2895 2914 2914 2920 2924 2924 2943 2970 2978 2981 2988 2989 2990 2993 2997 3001 3015 3024 3105 3107 3134", "poses_and_their_eV_above_it_on_the_structures_mesh": [["Al to 2 Al and 1 Zr", 0.0], ["no bond to the slab", 0.26], ["C to 1 Al", 0.36]], "structure_Å": "Al1 0.00 0.00 1.61; C2 -1.99 0.07 2.24; H3 -2.05 1.17 2.41; H4 -2.91 -0.10 1.64; C5 -2.25 -0.71 3.54; H6 -1.36 -0.65 4.20; C7 -3.43 -0.11 4.31; H8 -3.63 -0.65 5.24; H9 -3.24 0.95 4.57; H10 -4.35 -0.14 3.70; C11 -2.52 -2.19 3.23; H12 -2.65 -2.78 4.15; H13 -3.45 -2.29 2.64; H14 -1.71 -2.64 2.64; C15 0.95 -1.69 2.28; H16 1.99 -1.63 1.90; H17 0.52 -2.55 1.72; C18 1.03 -2.23 3.74; H19 0.04 -2.14 4.21; C20 1.40 -3.72 3.72; H21 1.45 -4.14 4.73; H22 0.66 -4.31 3.14; H23 2.38 -3.86 3.24; C24 2.04 -1.47 4.60; H25 3.04 -1.50 4.14; H26 1.77 -0.41 4.74; H27 2.12 -1.93 5.59; C28 1.28 5.16 2.60; H29 1.34 5.51 3.64; H30 2.13 5.60 2.06; H31 0.35 5.58 2.17; C32 1.31 3.67 2.56; C33 2.50 2.86 2.51; H34 3.50 3.24 2.35; C35 2.16 1.54 2.82; H36 2.85 0.72 2.96; C37 0.72 1.46 3.00; H38 0.28 0.84 3.78; C39 0.23 2.82 2.81; H40 -0.79 3.14 3.01; Zr(s) 0.34 0.64 -1.43; Al(s) 0.41 -2.06 -0.39; Al(s) -2.06 -0.52 -0.25"}, "run_times": ["a search for a fragment's poses with the learned potential PET-MAD (180 atoms): 2,366 s on 16 vCPUs (AMD EPYC).", "relaxations with a learned potential, and not DFT (180 atoms): 50 s on one shared H100.", "rev-vdW-DF2 relaxation of a slab, 5 runs (140 to 180 atoms): 65 to 555 s each on 16 vCPUs (AMD EPYC).", "rev-vdW-DF2 single point on a slab, with a search for lower electronic states, 3 runs (140 to 180 atoms): 97 to 773 s each on 16 vCPUs (AMD EPYC, Intel Xeon).", "r²SCAN+rVV10 single point on a slab, with a search for lower electronic states, 2 runs (140 to 180 atoms): 175 to 276 s each on 16 vCPUs (AMD EPYC, Intel Xeon).", "optB88-vdW single point on a slab, with a search for lower electronic states, 2 runs (140 to 180 atoms): 56 to 311 s each on 16 vCPUs (AMD EPYC, Intel Xeon).", "RPBE single point on a slab, with a search for lower electronic states, 2 runs (140 to 180 atoms): 41 to 52 s each on 16 vCPUs (AMD EPYC).", "rev-vdW-DF2 force constants of an adsorbate by finite differences in the DFT code, 7 runs (180 atoms): 1,558 to 3,953 s each on 16 vCPUs (AMD EPYC, Intel Xeon)."]}